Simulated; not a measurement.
{"formula": "Ce2RuAl", "space_group": "P6_3cm", "property": "orbital make-up of the electronic states", "method": {"name": "r²SCAN, with Löwdin's projections of the states", "program": "our DFT code", "known_error": "In our tests on 61 crystals, our DFT code and VASP agreed within 0.05 eV on a centre and 1 point on a share nine times in ten, but another choice of orbitals often changes a share by 10 to 60% of itself, and typically moves a centre by 0.1 eV, or by 0.3 for an early metal's d and 0.7 for a metal's p."}, "notes": ["Our DFT code projects the states on free atoms' orbitals, made orthogonal by Löwdin's method, and our own script averages over energy, so counts and shares are approximate.", "A shell's centre is the mean energy of the middle 80% of its filled states, over all its element's atoms, and its marks are the means around their 10% and 90% points. Its count includes its share of the bonds, so a formally empty shell has one too.", "Energies are from the Fermi level, and states are counted down to −12 eV, or −17 for Ce 5d and Al 3p. A shell may have gaps between its marks, so its centre is a mean and needn't be a level. Weight in a distant band can pull a mark far out, and the centre too.", "Densities of states are of both spins, and are converged to about 5%, except beside narrow peaks and in dips. Those at the Fermi level are averaged over about 0.1 eV, so beside a steep edge they take in its tail.", "The rest of the states lies in shells that aren't named, such as most elements' outer s, or in no orbital, as between the atoms. Most metals' empty p shells aren't projected on, so their neighbours' counts and shares take in part of that weight.", "The d shell of Ce is wide enough to take in part of the neighbours' states, so its weight in the filled states and at the Fermi level can be too high.", "These states are calculated without spin–orbit coupling, which would split Ce 4f.", "The remaining notes are on the crystal's structure and ground state.", "r²SCAN leaves the 4f electron of trivalent Ce at the Fermi level, which can make an insulator a metal. A partly filled 4f shell has several states in r²SCAN, and a calculation can end in one that is up to 0.1 eV per atom above the lowest.", "r²SCAN can give a metal moments that are too large, or that the real one lacks, and can choose the wrong order."], "caution": "The crystal's structure or ground state is in some doubt; see the notes after the results.", "structure": {"cell": {"a": 7.821, "c": 9.847}, "sites": [["Ce", "6c", 0.2543, 0, 0], ["Ce", "6c", 0.4225, 0, 0.3188], ["Ru", "6c", 0.3484, 0, 0.6659], ["Al", "2a", 0, 0, 0.2477], ["Al", "4b", "1/3", "2/3", 0.0848]], "relaxed_in": "r²SCAN", "starting_structure": "a calculated one from the Materials Project"}, "values": {"filled_shells": {"Ce 5d": {"electrons_per_atom": 2.5, "centre_eV": -2.04, "lower_mark_eV": -4.4, "upper_mark_eV": -0.4}, "Ce 4f": {"electrons_per_atom": 1.1, "centre_eV": -0.87, "lower_mark_eV": -2.7, "upper_mark_eV": -0.1}, "Ru 4d": {"electrons_per_atom": 7.2, "centre_eV": -2.48, "lower_mark_eV": -3.6, "upper_mark_eV": -1.2}, "Al 3p": {"electrons_per_atom": 1.9, "centre_eV": -1.94, "lower_mark_eV": -3.4, "upper_mark_eV": -0.4}}, "states_at_the_fermi_level_per_eV_per_atom": 1.06, "mean_states_per_eV_per_atom_in_ranges_from_the_fermi_level": {"−1.5 to 0 eV": 0.95, "−0.3 to 0 eV": 1.01, "0 to 0.3 eV": 1.75, "0 to 1.5 eV": 4.58}, "shares_at_the_fermi_level_percent": {"Ce 4f": 61, "Ce 5d": 25, "Al 3p": 5, "Ru 4d": 4, "the rest": 5}, "states_at_the_fermi_level_per_eV_per_atom_of_its_element": {"Ce 5d": 0.52, "Ce 4f": 1.29, "Ru 4d": 0.19, "Al 3p": 0.2}}, "ground_state": {"method": "r²SCAN", "program": "our DFT code", "energy_above_hull_meV_per_atom": 0, "magnetic_order": "ferromagnetic", "kind_of_order_is_decided_in_this_method": false}, "notes_on_the_results": {"notes": ["Within 1.5 eV of the Fermi level the density of states, per eV and atom and averaged over about 0.1 eV, is highest (7.77) at +0.75 eV. It stays above half of that from +0.38 to +1.28 eV. Within 1.5 eV of the Fermi level it is lowest (0.51) at −1.25 eV.", "The remaining notes are on the crystal's structure and ground state.", "The magnetic order is undecided, since the lowest states are too close to rank with confidence."]}, "run_times": {"this_property": ["Our DFT code, r²SCAN single point with density of states (24 atoms, 144 k-points, 700-point k-mesh for the density of states, spin-polarised): 4.8 min on 16 vCPUs (AMD EPYC)."]}}